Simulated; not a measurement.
{"series": "Two layers of WSe₂, parallel", "what_changes": "the density of added electrons", "about": "These values are gathered from the members' own records, and the series may have further members that aren't given here. A pair of members is compared in the methods that have both. The methods disagree on it if two put it in opposite orders, each by more than any stated margin, and it's otherwise too close to tell if one is within that margin. Signs are counted likewise. A percentage is null where the mean size is within the margin. Agreement between methods doesn't show that they're right.", "quantities": [{"quantity": "the potential's step in the first hollow (AbA BcB), in mV", "methods_and_checks": ["Plane-wave PAW DFT in VASP, for free-standing layers with static nuclei, each in its method's own structure. Each layer's type of structure is assumed, and it may never have been made in that form. A stacking's letters are its planes' sites from the bottom, with capitals for the anions and a space between layers. A step is the electrostatic potential in the vacuum above less that below. With carriers, r²SCAN+rVV10's steps are 38% off those measured in bilayers over one gate, and mostly too high. The atoms are held."], "members": [{"member": "−3×10¹³ electrons/cm²", "r²SCAN+rVV10": -26.5, "LDA": -49.3}, {"member": "−1×10¹³ electrons/cm²", "r²SCAN+rVV10": -40.2, "LDA": -61.3}, {"member": "−0.3×10¹³ electrons/cm²", "r²SCAN+rVV10": -45.5, "LDA": -65.1}, {"member": "0×10¹³ electrons/cm²", "r²SCAN+rVV10": -47.9, "LDA": -66.7}, {"member": "+0.3×10¹³ electrons/cm²", "r²SCAN+rVV10": -40.9, "LDA": -62.5}, {"member": "+1×10¹³ electrons/cm²", "r²SCAN+rVV10": -29.8, "LDA": -53.7}, {"member": "+3×10¹³ electrons/cm²", "r²SCAN+rVV10": -13.9, "LDA": -34.1}], "agreement": {"margin": 0.5, "all methods": {"on_each_member's_sign": {"agree": 7, "disagree": 0}, "on_each_pair's_order": {"agree": 17}}, "LDA against r²SCAN+rVV10": {"on_each_member's_sign": {"agree": 7, "disagree": 0}, "on_each_pair's_order": {"agree": 21, "disagree": 0}, "mean_difference": -21.1, "mean_absolute_difference_as_percent_of_the_mean_size": 60.5, "mean_absolute_difference_in_changes_between_members_as_percent_of_their_mean_size": 15.3}}}, {"quantity": "the energy of the bridge over the first hollow (AbA BcB), in meV per cell"}]}